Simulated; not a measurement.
{"formula": "KCl", "space_group": "Fm-3m", "property": "sound speeds, the Debye temperature, and rough estimates of the thermal conductivity", "method": {"name": "Christoffel's equation for sound, starting from the crystal as relaxed in r²SCAN", "program": "dft", "run_in": "r²SCAN", "by_quantity": ["Debye temperature, longitudinal speed of sound, transverse speed of sound: r²SCAN, from the elastic constants"], "in_general": "The elastic constants, from strained cells in the ground state's own method, give the speeds and the Debye temperature. Cahill's model gives the conductivity of a glass, and Slack's formula a rough one for the crystal, with no scattering calculated and the anharmonicity guessed from Poisson's ratio. In our test on 51 measured crystals, with r²SCAN's elastic constants, Slack's was typically off by a factor of 2.6, either way. The ground state's own program gives the stresses. Our own scripts fit the elastic constants to them, and apply the published formulas."}, "values": {"longitudinal_sound_speed_of_a_polycrystal_in_km/s": 4.09, "shear_sound_speed_of_a_polycrystal_in_km/s": 2.29, "Debye_mean_of_the_sound_speeds_in_km/s": 2.47, "highest_sound_speed_in_any_direction_in_km/s": 4.82, "lowest_sound_speed_in_any_direction_in_km/s": 1.81, "acoustic_impedance_of_a_polycrystal_in_MRayl": 8.1, "Debye_temperature_from_the_elastic_constants_in_K": 233, "least_lattice_thermal_conductivity_at_300_K_by_Cahill's_model_in_W/(m_K)": 0.47, "lattice_thermal_conductivity_at_300_K_by_Slack's_formula_in_W/(m_K)": 3.8}, "structure": {"cell": {"a": 6.291}, "sites": [["K", "4a", 0, 0, 0], ["Cl", "4b", 0.5, 0.5, 0.5]], "relaxed_in": "r²SCAN", "starting_structure": "a measured one from the Crystallography Open Database"}, "notes_on_the_results": {"notes": ["Sound, from the elastic constants by the DFT code's r²SCAN: in a polycrystal 4.09 km/s lengthwise and 2.29 in shear, from a bulk modulus of 19.3 GPa, a shear modulus of 10.4 GPa and a density of 1.99 g/cm³. Its acoustic impedance is 8.1 MRayl.", "The three waves' speeds in km/s are 4.82, 1.81 and 1.81 along a. Over all directions they range from 1.81 to 4.82.", "Debye temperature: 233 K, from a mean speed of 2.47 km/s, which is over the single crystal's directions and weights the slowest waves most.", "Cahill's model gives 0.47 W/(m K) at 300 K for the conductivity that its lattice would have as a glass, which is roughly the least that it could have.", "Slack's formula gives 3.8 W/(m K) at 300 K, for 2 atoms in the primitive cell and a Grüneisen parameter of 1.60, which is only guessed from Poisson's ratio, 0.27. No scattering of phonons was calculated."]}, "run_times": {"this_calculation": ["r²SCAN relaxation in a fixed cell for the elastic constants, 2 runs (2 atoms, 7×7×7 k-mesh, 1 step): 4 s each on 4 vCPUs (Intel Xeon)."]}}